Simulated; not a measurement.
{"formula": "Li4SiSe4", "space_group": "Cmcm", "property": "refractive index and optical absorption", "method": {"name": "r²SCAN by independent particles, moved to HSE06's gap, without excitons, local fields, phonons or spin–orbit coupling", "program": "dft", "known_error": "In our tests on 54 crystals with direct gaps over 1.2 eV, it missed the refractive index measured below the gap by 3% on average, while Abbe numbers were about a quarter too high, and absorption near the edge was often only half the measured."}, "notes": ["The onsets share the error of HSE06's gap. In our tests on 150 semiconductors to which it gave 1 to 4 eV, HSE06 missed the measured gap by 0.3 eV on average, and was up to about 1 eV too narrow in ionic ones.", "Coordinates of k are in the reciprocal axes of the conventional cell.", "The remaining notes are on the crystal's structure and ground state.", "The gap in r²SCAN is typically 20 to 30% too narrow, by our tests."], "values": {"refractive_index_at_long_wavelengths": 2.15, "electronic_permittivity": 4.61, "refractive_index_at_589_nm": 2.24, "refractive_index_at_589_nm_by_polarisation": {"along a": 2.26, "along b": 2.21, "along c": 2.24}, "birefringence_at_long_wavelengths": 0.039, "birefringence_at_589_nm": 0.046, "abbe_number": 17, "onset_of_direct_absorption_at_1_per_μm_eV": 3.54, "onset_above_band_gap_eV": 0.59, "onset_of_direct_absorption_at_10_per_μm_eV": 4.15, "direct_absorption_at_589_nm_per_μm": 0, "efficiency_of_an_ideal_solar_cell_0.5_μm_thick_by_direct_absorption_percent": 1.1}, "structure": {"cell": {"a": 9.885, "b": 9.595, "c": 8.09}, "sites": [["Li", "8e", 0.1681, 0, 0], ["Li", "8g", 0.1547, 0.2681, 0.25], ["Si", "4c", 0, 0.6625, 0.25], ["Se", "8f", 0, 0.2029, 0.5165], ["Se", "8g", 0.193, 0.5346, 0.25]], "relaxed_in": "r²SCAN", "starting_structure": "a guess, made by putting other elements into a known structure and scaling its cell"}, "ground_state": {"method": "r²SCAN", "program": "dft", "energy_above_hull_meV_per_atom": 45, "magnetic_order": "none"}, "notes_on_the_results": {"notes": ["Every transition is moved up by 0.53 eV, which makes the least direct gap 3.17 eV, as in HSE06. The band gap in HSE06 is 2.94 eV, and without phonons nothing is absorbed between the two.", "The transition across r²SCAN's least direct gap, at a point near k = (0, 0.75, 0), is weak: its Kane energy 2|p|²/m is 0.01 eV, as a mean over polarisations (0.00 along a, 0.00 along b and 0.04 along c). The first transition at that point whose mean Kane energy is 1 eV or more lies 1.16 eV higher.", "Direct absorption that is under 1 per μm, but can still matter in a thick piece, begins at the least direct gap of 3.17 eV.", "Some polarisation reaches 1 per μm at 3.46 eV, and at 3.64 eV all of them do, a spread of 0.18 eV. By axis, it is first reached at 3.46 eV along a, 3.64 eV along b and 3.55 eV along c. In between, the strongest absorption falls back to 1.6 per μm, at 3.59 eV.", "Up to 10 eV, the mean ε₂, smoothed by 0.1 eV, has a peak of 9.2 at 7.2 eV.", "Sunlight (AM1.5G) offers 2.2 mA/cm² above the band gap of 2.94 eV, of which a film 500 nm thick on a mirror, with no reflection at its front, absorbs 0.5 by direct transitions. With only the radiative loss of a perfect absorber with that gap, a film's efficiency would be 1.1%.", "The remaining notes are on the crystal's structure and ground state.", "The crystal lies 45 meV per atom above another structure of this formula, one from our own calculations in space group P4_2/nmc."]}, "run_times": {"this_property": ["HSE06 single point with band energies (18 atoms, 32 k-points, bands at 1 k-point): 26 s on 16 vCPUs (Intel Xeon).", "r²SCAN single point with independent-particle optics (18 atoms, 48 k-points, 153 bands, k·p interpolation between the k-points): 93 s on 4 vCPUs (Intel Xeon).", "r²SCAN single point with independent-particle optics (18 atoms, 48 k-points, 1 k-point for the optics, 34 empty bands): 49 s on 4 vCPUs (Intel Xeon).", "Together these used 16 vCPU-minutes."]}}